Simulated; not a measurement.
{"formula": "CeOF", "space_group": "P4/nmm", "property": "Bader charges", "method": {"name": "r²SCAN+U (U = 1 eV on Ce), with Bader's analysis of the density", "program": "our DFT code", "known_error": "In our tests on over 100 crystals, our DFT code's and VASP's mean charges of an element differed by 0.01 e in the median, and by about 0.3 e at most, in perchlorates, where our DFT code's match a calculation with all the electrons."}, "notes": ["A Bader charge is not an oxidation state: in a salt it's usually smaller, and in an alloy it also counts how the atoms share the space.", "Our own script averages the atoms' charges, and gives any maximum of the density on a bond between two like atoms of a non-metal or metalloid to those atoms.", "The remaining notes are on the crystal's structure and ground state.", "In our tests on UO₂, CeO₂ and CeF₃, the gap in r²SCAN+U was about 1 to 3 eV too narrow (against the measured gaps in Chen and Kaltsoyannis, J. Phys. Chem. C 126, 11426, 2022; Lukens et al., Chemical Science, 2023; and Itoh et al., Journal of Luminescence, 2009).", "r²SCAN+U can choose the wrong magnetic order, or give one to a crystal that really has none."], "caution": "The crystal's structure or ground state is in some doubt; see the notes after the results.", "structure": {"origin_choice": 2, "cell": {"a": 4.034, "c": 5.77}, "sites": [["Ce", "2c", 0.25, 0.25, 0.215], ["O", "2a", 0.75, 0.25, 0], ["F", "2b", 0.75, 0.25, 0.5]], "relaxed_in": "r²SCAN+U (U = 1 eV on Ce)", "starting_structure": "a calculated one from the Materials Project"}, "values": {"mean_charges_e": {"Ce": 2.19, "O": -1.35, "F": -0.84}, "mean_basin_volumes_Å3": {"Ce": 17.8, "O": 14.6, "F": 14.6}}, "ground_state": {"method": "r²SCAN+U", "program": "our DFT code", "energy_above_hull_meV_per_atom": 0, "magnetic_order": "ferromagnetic", "kind_of_order_is_decided_in_this_method": false}, "notes_on_the_results": {"notes": ["The remaining notes are on the crystal's structure and ground state.", "The magnetic order is undecided, since the lowest states are too close to rank with confidence.", "An order of the f orbitals shifts atoms by up to 0.04 Å, which is averaged out in the structure that is given."]}, "run_times": {"this_property": ["Our DFT code, r²SCAN+U single point with Bader charges (6 atoms, 512 k-points, spin-polarised): 2.6 min on 4 vCPUs (Intel Xeon)."]}}